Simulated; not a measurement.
{"formula": "Be2GeSiAs4", "space_group": "I-4", "property": "Seebeck coefficient against doping and temperature", "of": {"carriers": "electrons"}, "method": {"name": "Boltzmann equation at a constant relaxation time, on HSE06's bands with spin–orbit coupling, as our own script fitted them to its levels and r²SCAN's", "program": "The DFT code and BoltzTraP2 26.3.1", "known_error": "In our tests on 16 doped crystals with gaps under 1 eV in r²SCAN, it missed 66 measured coefficients by 20 μV/K in the median, and nine in ten by under 70."}, "notes": ["BoltzTraP2 interpolated the bands from 344 k-points that symmetry leaves distinct, and misses further points near the edges by about 2 meV.", "Each mass is that of one parabolic band with as many electrons and the same conductivity or Seebeck coefficient.", "The values without an axis are for grains of all orientations side by side.", "While one sign of carrier conducts, the coefficient depends on how the relaxation time changes with energy, and not on its length. The second set of values has scattering in proportion to the density of states, which in doped crystals missed measurements by more, nearly always falling short, and sometimes had the wrong sign.", "Doping only moves the Fermi level in the static crystal's bands, which is crude at 10²¹ per cm³. Phonon drag and polarons are left out, and whether the crystal can be so doped or so heated isn't calculated."], "caution": "Some of these results are doubtful; see the notes after them.", "structure": {"cell": {"a": 5.367, "c": 10.745}, "sites": [["Be", "2a", 0, 0, 0], ["Be", "2c", 0, 0.5, 0.25], ["Ge", "2b", 0, 0, 0.5], ["Si", "2d", 0, 0.5, 0.75], ["As", "8g", 0.2274, 0.2441, 0.1273]], "relaxed_in": "r²SCAN", "starting_structure": "a calculated one from the Open Quantum Materials Database"}, "values": {"net_doping_per_cm3": [1e+18, 1e+19, 1e+20, 1e+21], "seebeck_coefficient_microvolt_per_K": {"300 K": [-347, -165, -51, null], "600 K": [-446, -255, -109, null], "900 K": [-522, -330, -172, null]}, "seebeck_coefficient_with_scattering_by_density_of_states_microvolt_per_K": {"300 K": [-290, -115, -14, null], "600 K": [-379, -189, -40, null], "900 K": [-435, -241, -73, null]}, "seebeck_coefficient_by_axis_microvolt_per_K": {"a": {"300 K": [-348, -165, -51, null], "600 K": [-447, -255, -109, null], "900 K": [-523, -331, -174, null]}, "c": {"300 K": [-345, -163, -52, null], "600 K": [-445, -254, -107, null], "900 K": [-518, -326, -168, null]}}, "conductivity_over_relaxation_time_1e18_per_ohm_m_s": {"300 K": [0.082, 0.78, 5.9, null], "600 K": [0.071, 0.69, 5.6, null], "900 K": [0.062, 0.61, 5.3, null]}, "conductivity_over_relaxation_time_by_axis_1e18_per_ohm_m_s": {"a": {"300 K": [0.091, 0.88, 6.7, null], "600 K": [0.08, 0.77, 6.3, null], "900 K": [0.07, 0.68, 6.0, null]}, "c": {"300 K": [0.063, 0.6, 4.5, null], "600 K": [0.054, 0.52, 4.2, null], "900 K": [0.046, 0.45, 3.9, null]}}, "undoped_seebeck_coefficient_microvolt_per_K": {"600 K": 19, "900 K": 76}, "undoped_seebeck_coefficient_with_scattering_by_density_of_states_microvolt_per_K": {"600 K": -467, "900 K": -310}, "undoped_seebeck_coefficient_by_axis_microvolt_per_K": {"a": {"600 K": -36, "900 K": 32}, "c": {"600 K": 157, "900 K": 187}}, "undoped_conductivity_over_relaxation_time_1e18_per_ohm_m_s": {"600 K": 4.2e-05, "900 K": 0.0036}, "undoped_conductivity_over_relaxation_time_by_axis_1e18_per_ohm_m_s": {"a": {"600 K": 4.5e-05, "900 K": 0.0038}, "c": {"600 K": 3.6e-05, "900 K": 0.0031}}, "undoped_carriers_of_each_sign_per_cm3": {"600 K": 300000000000000.0, "900 K": 2.8e+16}, "fermi_level_above_the_conduction_band_bottom_eV": {"300 K": [-0.04, 0.04, 0.2, null], "600 K": [-0.14, -0.01, 0.18, null], "900 K": [-0.27, -0.08, 0.15, null]}, "conductivity_mass_in_electron_masses": {"300 K": [0.34, 0.36, 0.47, null], "600 K": [0.4, 0.41, 0.5, null], "900 K": [0.46, 0.47, 0.53, null]}, "seebeck_mass_in_electron_masses": {"300 K": [0.32, 0.33, 0.37, null], "600 K": [0.35, 0.35, 0.43, null], "900 K": [0.42, 0.43, 0.54, null]}, "highest_power_factor_over_relaxation_time_1e10_W_per_m_K2_s": {"300 K": 6.8, "600 K": 25, "900 K": 54}, "doping_at_that_power_factor_per_cm3": {"300 K": 8e+20, "600 K": 8e+20, "900 K": 9e+20}, "seebeck_coefficient_at_that_power_factor_microvolt_per_K": {"300 K": -45, "600 K": -84, "900 K": -116}, "with_a_coefficient_of_at_least_100_microvolt_per_K": {"highest_power_factor_over_relaxation_time_1e10_W_per_m_K2_s": {"300 K": 2.2, "600 K": 6.9}, "doping_at_that_power_factor_per_cm3": {"300 K": 1e+19, "600 K": 1e+20}, "seebeck_coefficient_at_that_power_factor_microvolt_per_K": {"300 K": -139, "600 K": -101}}, "gap_of_these_bands_eV": 1.15}, "ground_state": {"method": "r²SCAN", "program": "dft", "energy_above_hull_meV_per_atom": 0, "magnetic_order": "none"}, "notes_on_the_results": {"notes": ["The bands are r²SCAN's, corrected by a fit to HSE06's own levels at 48 k-points. Near the edges the fit misses a point that is left out of it by about 1 meV, on average.", "The bands have a gap of 1.15 eV, against a gap of 0.77 eV in r²SCAN with spin–orbit coupling.", "Within 0.3 eV of their bottom, the conduction bands have minima at the zone-boundary point k = (0, 0, 1) (one valley). Here k is in the reciprocal axes of the conventional cell. Valleys with a barrier of under 15 meV between them count as one.", "The undoped values hang on the gap, and the coefficient above all on the assumption that electrons and holes have the same relaxation time. At 600 and 900 K the two sets disagree even in its sign, so the bands alone don't settle it. At 600 and 900 K they hold only for a perfect crystal, since a real one's defects can outnumber so few carriers. At 600 K the coefficient can be tens of μV/K off, since the sums count no state over 18 kT from the Fermi level. At 300 K the gap is too wide for the sums to give them.", "A null Seebeck coefficient at one doping is where the Fermi level would lie over 0.5 eV beyond the gap, which wasn't calculated.", "The highest power factor is sought among the dopings of 10¹⁷ to 10²¹ per cm³ that give the coefficient the carriers' own sign, and leave the Fermi level within 0.5 eV of the gap. At 300, 600 and 900 K it is still rising at one of those limits. At 300 and 600 K its coefficient is under 100 μV/K in size, so the carriers' own conduction of heat would leave a poor thermoelectric.", "The remaining notes are on the crystal's structure and ground state.", "At its size, the gap in r²SCAN is typically 20 to 40% too narrow, by our tests, and can be under half the real one."]}, "run_times": {"this_property": ["r²SCAN+SOC single point with band energies, 6 runs (8 atoms, 128 k-points): from 10 s (bands at 8 k-points) to 30 s (bands at 140 k-points) on 16 vCPUs (AMD EPYC), summing to 1.9 min.", "Gaussian-process model of a hybrid's correction to the bands, 3 runs: 1 to 2 s each on 4 vCPUs (AMD EPYC), summing to 5 s.", "HSE06+SOC single point with band energies, 2 runs (8 atoms, 32 k-points, light settings): 2.1 min (bands at 18 k-points) and 3.3 min (bands at 22 k-points) on 16 vCPUs (AMD EPYC).", "BoltzTraP2, band interpolation and Boltzmann transport (8 atoms, 14 bands, 344 irreducible k-points): 17 s on 4 vCPUs (AMD EPYC).", "BoltzTraP2, band interpolation and search for valleys (8 atoms, 14 bands, 344 irreducible k-points): 18 s on 4 vCPUs (AMD EPYC).", "Together these used 2.0 vCPU-hours."]}}